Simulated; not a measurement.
{"formula": "NpFe4P12", "space_group": "Im-3", "property": "magnetic ground state among collinear orders", "method": {"name": "r²SCAN", "program": "dft", "known_error": "On compounds of Ce, Yb and the actinides in our tests, it told rightly whether a magnet has a net moment or is an antiferromagnet in 29 of 41, and gave moments to 30 of 43 that have no magnetic order."}, "notes": ["The moments are spins alone, and a site's is that within a sphere whose radius is about 0.4 of its atom's shortest bond.", "The values with spin–orbit coupling rest on a further run, with no atom moved and the spins started along c. All the others leave it out. A small change in an actinide's spin doesn't show that the coupling matters little.", "A partly filled 5f shell has several states in r²SCAN, and a calculation can end in one that is up to 0.1 eV per atom above the lowest, with another gap and another ranking of the magnetic orders.", "The moments on neptunium are the spins alone, without the orbital moment, which opposes the spin and is usually as large or larger. The real moments on neptunium, and their order, may be quite different, or they may vanish."], "caution": "Some of these results are doubtful; see the notes after them.", "values": {"magnetic_order": "ferromagnetic", "kind_of_order_is_decided_in_this_method": true, "net_moment_μB_per_formula_unit": 3.0, "magnetisation_T": 0.15, "site_moments_μB": {"Np": 3.19, "Fe": -0.11}, "with_spin_orbit": {"sizes_of_spin_moments_μB": {"Np": 3.01}, "net_spin_moment_μB_per_formula_unit": 2.88}, "without_it_on_the_same_k_points": {"sizes_of_spin_moments_μB": {"Np": 3.19}, "net_spin_moment_μB_per_formula_unit": 3.0}, "list_of_orders": [{"order": "parallel spins", "energy_meV_per_magnetic_atom": 0}, {"order": "spins opposed in 1/4 of the Np–Np pairs at 6.71 Å", "energy_meV_per_magnetic_atom": 10.8}, {"order": "spins opposed in half of the Np–Np pairs at 6.71 Å", "energy_meV_per_magnetic_atom": 19.9}, {"order": "spins opposed in all of the Np–Np pairs at 6.71 Å", "energy_meV_per_magnetic_atom": 25}]}, "measured": ["Measured: saturation moment per atom 0.0794 μB (filled skutterudite, single crystal, along [100], 5 K, easy axis, below 1 T)."], "structure": {"cell": {"a": 7.743}, "sites": [["Np", "2a", 0, 0, 0], ["Fe", "8c", 0.25, 0.25, 0.25], ["P", "24g", 0, 0.151, 0.35]], "relaxed_in": "r²SCAN", "starting_structure": "a calculated one from the Materials Project"}, "ground_state": {"method": "r²SCAN", "program": "dft", "energy_above_hull_meV_per_atom": 0}, "notes_on_the_results": {"notes": ["By their coarse meshes of k-points, the list's energies can be several meV off.", "This is the lowest state found from nine collinear starts. The list's distances and energies, per Np, are from rougher runs with fewer k-points, on the structure relaxed from parallel spins. With the full k-points, and relaxed only where that promised a gain, the best other state of short period (spins opposed in half of the pairs at 6.71 Å) lies 19.9 meV per Np higher. An order that turns over less often, as with two layers up and two down, or unevenly, as with one spin in four, lies closer to parallel spins, at +10.8 meV per Np in the rougher runs, but isn't counted as the best other state.", "In r²SCAN, a gap as narrow as this crystal's is often half the real one, or less."]}}